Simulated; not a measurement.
{"property": "core-level binding energies and their shifts (XPS)", "surface": "amorphous Al₂O₃ with 7.2 OH per nm²", "species": "HF (hydrogen fluoride), after a reaction on the surface. It is split into F (bonded to the surface's Al) and H (bonded to the surface's O). Within the adsorbate 1 F–H bond opened. Within the slab 1 Al–O bond opened.", "series": ["Core levels of the products of the adsorption of the hydrides of C, N, O and F on amorphous Al₂O₃ with 7.2 OH per nm², changing the element", "Core levels of the products of the adsorption of the hydrogen halides on amorphous Al₂O₃ with 7.2 OH per nm², changing the halogen", "Core levels of the products of the adsorption of fluorinating gases on amorphous Al₂O₃ with 7.2 OH per nm², changing the gas", "Core levels of the products of the adsorption of HF on hydroxylated amorphous oxides, changing the oxide", "Core levels of the products of the adsorption of HF on hydroxylated Al₂O₃, changing its form and face", "Core levels of the products of the adsorption of HF on amorphous Al₂O₃, changing how the surface is ended"], "slab": "The slab was cut from a glass that the learned potential PET-MAD-S 1.6 quenched from the melt, and that r²SCAN+rVV10 relaxed to zero stress. Its lower part is held, and carries three split water molecules. That potential placed the water, and annealed the slab, and r²SCAN+rVV10 then chose among several forms. Here its cell has 36 Al, 61 O, 15 H and F in all, on 1.11 nm², which makes 0.90 of the added species per nm². This is one patch of 1.1 nm² of one glass, whose sites differ from each other and from other patches'. The clean face is metastable, as a rearranged form of a slab of 111 atoms lies about 1.0 eV lower in r²SCAN+rVV10.", "definition": "A binding energy is the energy that takes one electron out of that atom's core shell, with the other electrons relaxed and the nuclei held, as in the main line of an X-ray photoelectron spectrum (XPS). It counts from the clean face's vacuum level, with the substrate's own lines held where they are on the clean face, as spectra are aligned in practice. A measured spectrum counts from the sample's Fermi level, and so lies several eV lower, so it's the distances between the lines here, the substrate's included, that compare with one. A shift is this line less the other, so that a positive one is a higher binding energy. Its initial-state part is the change in the depth of the shell's Kohn–Sham level without a hole, and its final-state part is the rest, which is negative where the hole is better screened. Satellites, multiplets and vibrations are left out.", "method": "Plane-wave PAW DFT in VASP 6.6.1, in r²SCAN, HSE06 and PBEsol, all on that one structure, with a cutoff of 450 eV, real-space projectors, Gaussian smearing of 0.05 eV, the Γ point, and the Coulomb kernel cut off across the vacuum. The PAW files are Al_GW, O, H and F. Each energy is the difference of two self-consistent total energies, with and without the hole (ΔSCF). The hole is spherical and has no spin, and the rest of the core is frozen. The runs have no spin. The electron leaves the slab. Our own classical correction turns the thin slab, with a hole in every cell, into a thick solid with one hole. It treats the hole as a charge in a layered dielectric (after Komsa and Pasquarello, Phys. Rev. Lett. 110, 095505, 2013), whose permittivity is the slab's own answer to a field in r²SCAN. With a hole the bands' fillings are held, with few or no empty bands, so VASP's warnings of too few bands and of their order are expected. The energy is minimised until a step gains under 3 meV, or for at most 16 steps (twice, if those still gain over 30), in PBEsol from the ground state's orbitals, and then in each other functional from the last one's. That aims at the state which grows out of the ground state, though where the hole pulls an empty level down, electrons can drift into it. Charges are Bader's, from critic2, and count the hole's own. They're only a rough guide to a shift, since a hole makes its atom's basin swell, and the border between two atoms of one element moves easily. So a species' gain of Bader electrons overstates what the hole draws from the slab, most of all where its atom is bonded to the surface. A bond here is a distance within about 0.4 Å of the sum of two covalent radii.", "scale": "The calculation gives only differences, so each functional is made to match one measured line of each element, which no shift depends on: F 1s at 694.31 eV in HF gas (as given by Beach, 1985); Al 2p3/2 at 72.7 eV from the Fermi level in aluminium (as given by Preobrajenski et al., 2021), with HSE06 made to match r²SCAN on AlCl3 gas instead; O 1s at 539.9 eV in H2O gas (as given by Ozaki et al., 2016). ", "known_errors": "Our lab check was on OH, water and small molecules on oxides, half of them on TiO₂. r²SCAN missed 14 measured shifts between two lines of one element in one sample by 0.30 eV on average, or 11% of their mean size (HSE06 by 0.31 eV and PBEsol by 0.29 eV), and by 1.1 at most, and had the right sign in 14 of the 14 of 0.2 eV or more. It missed 4 distances between lines of unlike elements by 0.34 eV on average, or 0.16% (HSE06 by 0.26 eV and PBEsol by 0.53 eV), and by 0.5 at most. That met our own marks. It had no case like this one, with such a species on this sort of substrate, so these values' errors may be larger. The scale of Al is set in a metallic crystal, and carries over to other materials less well. On such scales r²SCAN's binding energies of gases were off from measurements by -0.1 to +0.1 eV for Sn, -1.2 to -0.3 eV for Ti, -1.1 to -0.3 eV for Cr, +0.3 to +0.4 eV for Fe and +0.2 to +0.9 eV for Co (at most 0.3%), and no other element was tested. A distance between such a line and another element's has that error too, and shifts between like compounds should be surer. On the molecules by which we chose the PAW files, r²SCAN's shifts differed on average from those of all-electron PySCF, whose whole core relaxes, by 0.03 eV for F (3%; 8 molecules; 0.01 eV in the final-state part alone), 0.15 eV for Al (6%; 6 molecules; 0.09 eV in the final-state part alone) and 0.03 eV for O (2%; 8 molecules; 0.05 eV in the final-state part alone). In tests on a few insulators and semiconductors, a line moved by 0.03 eV on average and 0.16 at most with the holes twice as far apart, at the same coverage (21 holes, in PBEsol); by 0.03 eV on average and 0.10 at most with a thicker slab (9 holes, in PBEsol); by 0.01 eV on average and 0.08 at most with a finer k-mesh (15 holes, in PBEsol); by 0.03 eV on average and 0.13 at most with a cutoff of 600 eV and exact projectors (9 holes, in r²SCAN). Between our thin slabs of one compound, the distance of the substrate's own lines from each other varies by up to about 0.4 eV (0.7 in SrTiO₃). No shift of a surface species from a free molecule was checked against measurements, and such a one also has the error of the face's vacuum level. The lines are for this coverage, and include the field of the species in the other cells. In three PBEsol tests outside metals, a quarter of the coverage moved a line by 0.14 to 0.37 eV, or 14 to 27% of the species' change to the vacuum level. A line also depends on its structure: bonds 0.02 Å shorter moved one molecule's Hf 4f by 0.22 eV.", "substrate": {"about": "Its own lines are of a hole on one atom near the clean slab's middle, which is only 5 Å under its outermost atoms, moved by their initial-state shifts to the mean of that element's atoms there.", "binding_energy_eV": {"Al 2p3/2": {"r²SCAN": 79.2, "HSE06": 79.16, "PBEsol": 78.93}, "O 1s": {"r²SCAN": 536.03, "HSE06": 535.99, "PBEsol": 536.04}}, "standard_deviation_of_those_atoms'_levels_in_r²SCAN_eV": {"Al": 0.38, "O": 0.44}, "electronic_permittivity_in_the_slab's_middle_in_r²SCAN": 2.8, "change_of_the_vacuum_level_from_the_clean_face's_in_r²SCAN_eV": -0.08}, "lines": [{"line": "F 1s", "atom": "F1", "which_is": "F, bonded to Al of the surface", "atoms_like_it_with_itself": 1, "bond_lengths_ang": {"surface Al": [1.71]}, "height_over_the_clean_face's_outermost_heavy_atom_ang": 0.6, "binding_energy_eV": {"r²SCAN": 689.92, "HSE06": 689.86, "PBEsol": 689.9}, "shifts": [{"from": "free HF's F bonded to H", "eV": {"r²SCAN": -4.39, "HSE06": -4.45, "PBEsol": -4.41}, "initial-state_part_in_r²SCAN_eV": -2.06, "final-state_part_in_r²SCAN_eV": -2.33}], "in_r²SCAN": {"bader_charge_without_and_with_the_hole_e": [-0.87, 0.0], "species'_gain_of_bader_electrons_with_the_hole": 0.14, "correction_for_the_hole's_images_already_included_eV": 3.03}}, {"line": "Al 2p3/2", "atom": "Al2", "which_is": "surface Al bonded to 4 O, and to F of the species", "atoms_like_it_with_itself": 1, "bond_lengths_ang": {"O": [1.78, 1.9, 1.92, 2.01], "species F": [1.71]}, "height_over_the_clean_face's_outermost_heavy_atom_ang": -1.1, "binding_energy_eV": {"r²SCAN": 79.99, "HSE06": 79.98, "PBEsol": 79.71}, "shifts": [{"from": "the substrate's own line", "eV": {"r²SCAN": 0.79, "HSE06": 0.83, "PBEsol": 0.77}, "initial-state_part_in_r²SCAN_eV": 0.27, "final-state_part_in_r²SCAN_eV": 0.52}], "in_r²SCAN": {"bader_charge_without_and_with_the_hole_e": [2.52, 2.98], "correction_for_the_hole's_images_already_included_eV": 2.79}}, {"line": "O 1s", "atom": "O3", "which_is": "surface O bonded to 2 H and Al", "atoms_like_it_with_itself": 1, "bond_lengths_ang": {"H": [0.96, 0.99], "Al": [2.01]}, "hydrogen_bonds": ["donated to O, 1.78 Å from the H"], "height_over_the_clean_face's_outermost_heavy_atom_ang": -0.7, "binding_energy_eV": {"r²SCAN": 539.33, "HSE06": 539.32, "PBEsol": 539.17}, "shifts": [{"from": "the substrate's own line", "eV": {"r²SCAN": 3.3, "HSE06": 3.33, "PBEsol": 3.13}, "initial-state_part_in_r²SCAN_eV": 1.96, "final-state_part_in_r²SCAN_eV": 1.34}], "in_r²SCAN": {"bader_charge_without_and_with_the_hole_e": [-1.44, -0.9], "correction_for_the_hole's_images_already_included_eV": 2.83}}, {"line": "O 1s", "atom": "O4", "which_is": "surface O bonded to H and 2 Al", "atoms_like_it_with_itself": 1, "bond_lengths_ang": {"H": [1.0], "Al": [1.78, 1.78]}, "hydrogen_bonds": ["donated to O, 1.57 Å from the H"], "height_over_the_clean_face's_outermost_heavy_atom_ang": -3.4, "binding_energy_eV": {"r²SCAN": 537.07, "HSE06": 537.03, "PBEsol": 537.03}, "shifts": [{"from": "the substrate's own line", "eV": {"r²SCAN": 1.04, "HSE06": 1.04, "PBEsol": 0.99}, "initial-state_part_in_r²SCAN_eV": 0.49, "final-state_part_in_r²SCAN_eV": 0.55}], "in_r²SCAN": {"bader_charge_without_and_with_the_hole_e": [-1.54, -0.91], "correction_for_the_hole's_images_already_included_eV": 2.56}}], "agreement_of_the_functionals": {"shifts_whose_sign_they_agree_on": 4, "shifts_whose_sign_they_disagree_on": 0, "their_mean_span": "0.09 eV, or 4% of the shifts' mean size"}, "clean_face's_top_atoms'_binding_energies_in_r²SCAN_eV": ["O bonded to H and 2 Al, 1.3 Å deep: 537.32", "O bonded to H and 2 Al, 2.4 Å deep: 537.54", "Al bonded to 5 O, 1.4 Å deep: 79.40", "Al bonded to 5 O, 3.2 Å deep: 79.84", "O bonded to H and Al, 0.0 Å deep: 536.31", "O bonded to H and Al, 0.5 Å deep: 537.19", "O bonded to H and 3 Al, 2.9 Å deep: 537.35", "Al bonded to 6 O, 2.8 Å deep: 79.67", "O bonded to 3 Al, 2.8 Å deep: 535.97", "O bonded to 3 Al, 2.8 Å deep: 536.76", "Al bonded to 4 O, 3.0 Å deep: 79.31", "O bonded to 2 Al, 2.5 Å deep: 535.84"], "structure": {"about": "In Å, with z along the outward normal. The atoms with lines are numbered, and the rest of the species and the slab's nearest atoms follow.", "cell_ang": [[10.363, 0.0, 0.0], [-0.074, 10.699, 0.0], [0.0, 0.0, 22.0]], "atoms": ["F1 0.00 0.00 0.00", "Al2 0.07 -0.17 -1.70", "O3 2.03 0.07 -1.30", "O4 1.72 0.22 -3.98", "H 2.04 0.38 -0.38", "H 2.78 0.47 -1.80", "H 2.59 0.53 -3.60", "Al 0.58 1.57 -4.12", "Al 1.71 -1.55 -4.15", "O -0.33 1.35 -2.52", "O 0.47 -1.69 -2.77", "O -1.55 -1.20 -1.60", "H -2.12 -1.07 -0.84", "O 3.97 0.98 -3.02", "O 3.68 -1.38 -4.48", "O 1.86 2.72 -3.35", "O 0.65 -1.50 -5.64", "O 0.97 1.83 -5.97", "Al -0.88 -2.75 -2.24", "Al 3.59 2.60 -3.55", "Al 4.84 -0.18 -4.01", "O -1.38 0.39 -4.70", "Al 2.26 1.26 -7.08", "Al -1.04 -0.94 -5.78", "O 2.25 -3.23 -4.32", "Al -1.38 2.86 -2.75"]}, "run_times": ["the ground state of a slab in VASP, in PBEsol and then r²SCAN and then HSE06, with its answer to a field (113 atoms): 531 s on 16 vCPUs (Intel Xeon).", "a core hole of a slab in VASP, in PBEsol and then r²SCAN and then HSE06, 4 runs (113 atoms): 305 to 468 s each on 16 vCPUs (AMD EPYC)."]}